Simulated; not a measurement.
{"formula": "AgTaO3", "space_group": "R3c", "property": "the gap, split-off energies, and Rashba and valley splittings of an insulator", "method": {"name": "a study of the band edges with spin–orbit coupling, starting from the crystal as relaxed in r²SCAN", "program": "dft", "settings": {"functional": "r2SCAN"}, "run_in": "r²SCAN with spin–orbit coupling", "as_run": ["The DFT code calculated the crystal again in r²SCAN with spin–orbit coupling, self-consistently and with no atom moved."], "in_general": "The DFT code finds the band edges self-consistently with spin–orbit coupling, on the ground state's structure. A Rashba or other linear coefficient is half the slope at which the spins' branches part, from where time reversal joins them. In r²SCAN, split-off energies lie typically 5% under the measurements in Carrier and Wei (arXiv:cond-mat/0403409). One giant Rashba splitting matches Sakano's photoemission (arXiv:1205.3005). The gaps are too narrow. The DFT code gives the levels and spins. Our own scripts take their differences and slopes, and take the crystal field out of a split-off energy by Hopfield's model."}, "notes": ["The DFT code calculated the crystal again in r²SCAN with spin–orbit coupling, self-consistently and with no atom moved."], "values": {"band_gap_with_spin–orbit_coupling_in_r²SCAN_in_eV": 2.28, "split-off_energy_of_the_valence_edge_in_r²SCAN_in_eV": null, "spin_splitting_at_the_valence_edge_in_r²SCAN_in_meV": 10, "linear_coefficient_of_the_valence_edge's_spin_splitting_in_r²SCAN_in_eV_Å": null, "share_of_Rashba's_pattern_in_the_valence_edge's_spins_in_r²SCAN_in_%": null, "share_of_the_valence_edge's_spins_on_one_axis_in_r²SCAN_in_%": null, "overall_share_of_the_valence_edge's_spins_on_one_axis_in_r²SCAN_in_%": null, "split-off_energy_of_the_conduction_edge_in_r²SCAN_in_eV": null, "spin_splitting_at_the_conduction_edge_in_r²SCAN_in_meV": 0, "linear_coefficient_of_the_conduction_edge's_spin_splitting_in_r²SCAN_in_eV_Å": 0.15, "share_of_Rashba's_pattern_in_the_conduction_edge's_spins_in_r²SCAN_in_%": 51, "share_of_the_conduction_edge's_spins_on_one_axis_in_r²SCAN_in_%": 100, "overall_share_of_the_conduction_edge's_spins_on_one_axis_in_r²SCAN_in_%": 35, "valley_splitting_of_the_valence_edge_in_r²SCAN_in_meV": 10}, "structure": {"cell": {"a": 5.522, "c": 13.766}, "sites": [["Ag", "6a", 0, 0, 0], ["Ta", "6a", 0, 0, 0.2511], ["O", "18b", -0.0006, 0.4417, 0.4982]], "relaxed_in": "r²SCAN", "starting_structure": "a measured one from the Crystallography Open Database"}, "notes_on_the_results": {"notes": ["Band gap with the coupling: 2.28 eV, indirect, from a point near k = (0.52, 0, 0.02) to the zone-boundary point k = (0, 0.5, 1), against 2.34 eV without it. At the conduction edge's k-point the direct gap is only 16 meV wider. Here k is in the reciprocal axes of the conventional cell.", "Without the coupling, neither edge is a threefold level that lies clear of the other bands, so no split-off energy is given.", "Spins at the valence edge: the band's two branches lie 10 meV apart. The edge is a valley away from the k-points at which time reversal makes them meet, so it has no linear coefficient. Of such points the band comes nearest to the edge at the zone-boundary point k = (0, 0.5, 1), 16 meV lower, near which its branches part by 2αk, with α of 0.09 eV Å along [1 0 0] and next to nothing across it.", "Spins at the conduction edge: the band's two branches lie within 1 meV of each other. Near the zone-boundary point k = (0, 0.5, 1) they part by 2αk, with a linear coefficient α of 0.15 eV Å along [1 0 0] and next to nothing across it. The spins keep mostly to one axis, roughly along [1 3 1]. Their component along it makes up 100% of their squared length, with each direction of k weighted by its splitting squared. By the same measure, Rashba's pattern makes up 51%. The points that are equivalent to it, or nearly, have other axes, and over them all the share is 35%."]}, "run_times": {"this_calculation": ["r²SCAN+SOC single point with band energies (10 atoms, 4×4×4 k-mesh, with a search for the band edges over many further k-points): 9 s on 16 vCPUs (AMD EPYC)."]}}